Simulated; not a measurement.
{"film": "amorphous In–Ga–Zn oxide (In:Ga:Zn = 5:1:3)", "defect": "one added H", "series": "Added H atoms in amorphous In–Ga–Zn oxide (In:Ga:Zn = 5:1:3), from site to site", "method": "Plane-wave PAW DFT in our DFT code, at the one k-point (¼, ¼, ¼) and at the film's own fixed lattice. r²SCAN found the structures, with the middle of a smooth cutoff at 330 eV in the searches and then at 540 eV. HSE06, DD-PBE0 and HISS are single points at those structures, at 510 eV. DD-PBE0 has 1/ε∞ = 0.255 of exact exchange, by the film's calculated ε∞, and HISS is a double range-separated hybrid. An even number of electrons was relaxed without spin, and then tested for a lower magnetic state in r²SCAN, but in the hybrids only at saddles with a narrow gap. \"HSE06, relaxed\" is no single point, but has each structure converged again in HSE06. At each charge DFT relaxed starting structures about the site, and for a full shell that stayed there a learned potential proposed more. The lowest form at the site was taken, which needn't be the lowest in the cell. Where hops were searched, it then settled, step by step, into any lower minimum that it reaches with its electrons kept, either over less than 0.2 eV or, if that minimum is no hop away, by a way no higher than its lowest hop. Values are for the settled form unless they say otherwise. H was searched throughout one sphere, of radius 3.5 Å about an O, so its forms lie at different places. At +1 it's a hydroxyl. At −1 it was searched as H⁻ on metal, and separately as a hydroxyl beside two electrons that metals trap within 4.2 Å of the H, and a level takes the lower of those in each method unless it says otherwise. That second search mostly began by drawing two metals together as the O between them made way. It had no learned potential, hops or settling, so how fast its form arises is unknown, and charge 0 wasn't started from it. A hop moves an O or H by over 1.5 Å to another site, or changes what an H is bonded to. It keeps any trapped electrons at every minimum and saddle on its way, and in r²SCAN has a barrier back of at least 0.15 eV. Its barrier is r²SCAN's highest saddle over the start, with no zero-point energy or correction for images. Where it has several, those within 0.1 eV of that one were tested too, and some lower ones, as where its prefactor is large. Its rate adds the waiting time over any of them that lengthens the wait by a quarter or more in some method. An untested one may still be the slowest. A rate is along that one way, and counts no time in any minimum but the start. A hop's end may fall further. A single hop may be undone, so these aren't the activation energies of diffusion. Climbing-image nudged elastic bands (NEBs) ran towards the likeliest neighbouring minima. A saddle was sought at each hump, and any that converged was relaxed down both sides, until saddles, or NEBs with no hump, joined the two ends, or a few rounds had run. The lowest hops found are given, with each sort of end in turn. Rates are from harmonic transition-state theory with quantum modes and no thermal expansion, times Skodje and Truhlar's tunnelling factor for a parabolic barrier. A prefactor is one saddle's rate divided by exp(−barrier/kT), so it includes the zero-point energy, which the barrier leaves out. Every method's rate has r²SCAN's prefactor, in which any other mode within 15 cm⁻¹ of zero counts as 15. The modes are the whole cell's, at the lower cutoff. Structures and charges are r²SCAN's. In, Ga and Zn count as bonded to O within 2.65, 2.35 and 2.5 Å, and to H within 2.45, 2.2 and 2.25. A bond to O is broken or made if it passes that by 0.15 Å on both sides. Coordinates are in Å from the O, the vacant site, the H or the middle of two H.", "film's_making": "The film is modelled by 6 cubic, periodic and stoichiometric cells of 168 atoms, with no surface and no hydrogen of their own. A learned potential cooled each from a melt, at 10 K/ps from 1,900 to 700 K, at no pressure. 2 more of this film's cells were dropped for beginning to crystallise. r²SCAN relaxed the cells to zero pressure, though a cube keeps a shear stress of about 1 GPa, and aged them: it put a vacancy (neutral, and +2) or a proton at each O, or a hydride beside each metal atom, relaxed, undid that and relaxed again, and kept any form that was over 0.04 eV lower with no O–O or metal–metal bond. A wider search can still find lower ones. A sputtered or ALD film isn't made so, and its structure may differ.", "known_errors": "At 34 sites r²SCAN's search was repeated with twice the effort and another seed. Of their 50 lowest barriers, 37 stayed within 0.05 eV. The rest moved by a median of 24%, and three several-fold, mostly as the defect began in another form. At the full cutoff and with opposite finite differences, 12 hops' r²SCAN prefactors moved by 0.08 of a decade (root mean square; 20%), but the harmonic approximation itself wasn't tested. Converged again in cells eight times as large, in r²SCAN at the lower cutoff, 61 barriers moved by 0.10 eV (root mean square; 12% of their mean), and most where the defect rearranges the film widely. Nine more had saddles whose filled level lay over r²SCAN's conduction edge or within 0.3 eV of it, and at least four of those ionised. Even with their electrons kept at the defect, the nine fell by 25% on average (17% in HSE06 at those structures), and two by over 75%. At the same structures, 31 r²SCAN barriers differed in VASP by 0.05 eV (root mean square; 6%). Against the RPA at the same structures, 36 barriers of defects with H were on average 12% lower in r²SCAN, and 7 to 8% in HSE06 and DD-PBE0, while HISS's scattered by 12%. For 24 of bare vacancies, the root mean square difference was 5% in HSE06 and DD-PBE0, 10% in r²SCAN and 14% in HISS. ", "lab_check": "We found no measurement of single hops in a film, or of H⁻'s, so only H⁺'s long-range diffusion was tested. For H⁺ in crystalline In₂O₃, HSE06's diffusivity at 450 °C was 6 times the measured one, within our bar of 30 times, but its activation energy was 44% (0.21 eV) too high, which misses our bar of 25%. In amorphous InGaZnO₄, HSE06's diffusivity (a geometric mean of eight cells) was off from four measured ones by a factor of 12 (from the logarithms' root mean square), within the bar of 30, being about 12 times too low at 100 °C and 19 times too high at 400. Its activation energy was 54% (0.44 eV) over the slope through those four, which misses the bar of 25%, and the other methods' were 46 to 68% over. The search was widened after the first comparison, in which HSE06 had a factor of 14 and 61%. The four are from one study, by way of a later paper's figure, of films rich in H whose ratio we took to be 1:1:1, and don't lie on one line: deuterium's slope up to 200 °C is 0.89 eV, and H's from 300 °C is 1.29. In crystalline ZnO, where we set no bar as measured slopes disagree, HSE06's diffusivity at 300 °C was about 85 times two measured ones, which traps may lower. Models of films' anneals and transistors' drift that were built on like calculations have missed their tests against measurements.", "cell": {"atoms": "In40 Ga8 Zn24 O96", "side_Å": 12.97, "film's_density_g/cm³": 6.31}, "site": "cell 2, site 135, an O that was chosen at random, apart from its cell's others", "charges": [{"charge": "+1", "start": {"hydrogen_is": "a hydroxyl", "hydrogen": [{"nearest_O_Å": 1.002, "next_O_Å": 1.67, "between_those_O_Å": 2.67, "nearest_O's_metals": "Ga at 1.92 Å (4 O), Zn at 2.04 Å (4 O), In at 2.47 Å (6 O)", "Bader_charge_e": 0.6}]}, "search": "31 relaxations at neighbouring places, 61 NEBs and 85 saddles", "hops": [{"hop": "the proton moves to another O", "saddles_on_the_way": 4, "H_moves_Å": [4.05], "film's_change": {"furthest_move": "Ga by 0.47 Å", "bonds_made": "1 Ga–O and 1 Zn–O"}, "saddle": {"its_unstable_mode_moves_most": "H", "hydrogen": [{"nearest_O_Å": 1.197, "next_O_Å": 1.27, "between_those_O_Å": 2.4, "nearest_O's_metals": "Ga at 1.93 Å (4 O), In at 2.15 Å (6 O), In at 2.60 Å (6 O)", "Bader_charge_e": 0.6}], "atoms_within_3.5_Å_of_the_moving_H_xyz": "H 0.00 0.00 0.00; O -1.14 -0.32 -0.15; O 1.05 0.66 -0.28; In -0.58 0.45 -2.08; Zn 0.50 2.36 0.48; Ga -2.12 0.80 1.07; O -0.78 1.74 1.91; Ga 2.72 -0.18 -0.26; O 2.04 -1.90 -0.11; Zn 1.08 -2.22 1.50; O -0.66 2.55 -1.29; O 0.43 -1.28 -2.91; Zn 1.13 -2.61 -1.67", "imaginary_wavenumber_cm⁻¹": 998}, "end": {"hydrogen_is": "a hydroxyl", "hydrogen": [{"nearest_O_Å": 0.967, "next_O_Å": 2.61, "between_those_O_Å": 2.84, "nearest_O's_metals": "Ga at 2.10 Å (5 O), In at 2.17 Å (6 O), In at 2.42 Å (6 O)", "Bader_charge_e": 0.56}]}, "end_over_the_start_eV": {"r²SCAN": 0.08, "HSE06": 0.14, "DD-PBE0": 0.14, "HISS": 0.16, "HSE06, relaxed": 0.13}, "barrier_eV": {"r²SCAN": 0.47, "HSE06": 0.51, "DD-PBE0": 0.51, "HISS": 0.62, "HSE06, relaxed": 0.5}, "barrier's_range_across_methods": {"eV": 0.15, "percent_of_their_mean": 29}, "zero-point_change_eV": -0.14, "other_saddles_that_slow_it": [{"over_r²SCAN's_highest_eV": {"r²SCAN": -0.16, "HSE06": -0.12, "DD-PBE0": -0.13, "HISS": -0.14}, "imaginary_wavenumber_cm⁻¹": 98, "zero-point_change_eV": -0.05, "prefactor_THz": {"100 °C": 51.0, "250 °C": 46.0, "400 °C": 46.0}}, {"over_r²SCAN's_highest_eV": {"r²SCAN": -0.19, "HSE06": -0.12, "DD-PBE0": -0.13, "HISS": -0.11}, "imaginary_wavenumber_cm⁻¹": 107, "zero-point_change_eV": -0.06, "prefactor_THz": {"100 °C": 51.0, "250 °C": 43.0, "400 °C": 42.0}}], "rates": {"100 °C": {"prefactor_THz": 1000.0, "log10_of_the_rate_per_second": {"r²SCAN": 8.7, "HSE06": 7.9, "DD-PBE0": 7.8, "HISS": 6.4, "HSE06, relaxed": 8.0}, "range_in_decades": 2.3, "H's_rate_over_D's": 4.2}, "250 °C": {"prefactor_THz": 270.0, "log10_of_the_rate_per_second": {"r²SCAN": 9.9, "HSE06": 9.3, "DD-PBE0": 9.2, "HISS": 8.2, "HSE06, relaxed": 9.4}, "range_in_decades": 1.6, "H's_rate_over_D's": 2.5}, "400 °C": {"prefactor_THz": 140.0, "log10_of_the_rate_per_second": {"r²SCAN": 10.6, "HSE06": 10.1, "DD-PBE0": 10.1, "HISS": 9.3, "HSE06, relaxed": 10.2}, "range_in_decades": 1.3, "H's_rate_over_D's": 1.9}}, "notes": ["Its rates, and H's over D's (in r²SCAN), count the other saddles given too, while the barrier and the prefactor beside them are those of r²SCAN's highest alone. A height over it is from single points at both saddles, as the search left them, with spin tested only at a narrow gap. Relaxed HSE06 takes HSE06's."]}, {"hop": "the proton moves to another O", "saddles_on_the_way": 4, "H_moves_Å": [4.42], "film's_change": {"furthest_move": "Zn by 1.67 Å", "move_over_0.5_Å": "1 Zn and 2 O", "bonds_broken": "1 Zn–O", "bonds_made": "3 Zn–O"}, "saddle": {"its_unstable_mode_moves_most": "H", "hydrogen": [{"nearest_O_Å": 1.015, "next_O_Å": 1.6, "between_those_O_Å": 2.5, "nearest_O's_metals": "Ga at 1.87 Å (4 O), Zn at 1.98 Å (4 O)", "Bader_charge_e": 0.61}], "atoms_within_3.5_Å_of_the_moving_H_xyz": "H 0.00 0.00 0.00; O 0.59 -0.80 -0.20; O -0.20 1.56 -0.29; Ga 2.04 0.36 -0.42; Zn -0.33 -1.69 -1.72; In -1.73 1.34 -1.68; O 0.26 -0.30 2.92; O 2.53 1.14 1.16; Zn -1.65 0.04 2.52; O -3.08 0.47 -0.39; O -1.08 -0.32 -2.94; Zn -0.88 3.05 0.65; O 2.41 1.57 -1.70", "imaginary_wavenumber_cm⁻¹": 48}, "end": {"hydrogen_is": "a hydroxyl", "hydrogen": [{"nearest_O_Å": 0.967, "next_O_Å": 2.49, "between_those_O_Å": 3.3, "nearest_O's_metals": "Ga at 1.90 Å (4 O), Zn at 1.99 Å (4 O)", "Bader_charge_e": 0.59}]}, "end_over_the_start_eV": {"r²SCAN": -0.05, "HSE06": -0.04, "DD-PBE0": -0.04, "HISS": 0.01, "HSE06, relaxed": -0.06}, "barrier_eV": {"r²SCAN": 0.59, "HSE06": 0.65, "DD-PBE0": 0.67, "HISS": 0.88, "HSE06, relaxed": 0.65}, "barrier's_range_across_methods": {"eV": 0.29, "percent_of_their_mean": 43}, "zero-point_change_eV": -0.1, "rates": {"100 °C": {"prefactor_THz": 210.0, "log10_of_the_rate_per_second": {"r²SCAN": 6.4, "HSE06": 5.5, "DD-PBE0": 5.3, "HISS": 2.4, "HSE06, relaxed": 5.5}, "range_in_decades": 4.0, "H's_rate_over_D's": 1.2}, "250 °C": {"prefactor_THz": 130.0, "log10_of_the_rate_per_second": {"r²SCAN": 8.4, "HSE06": 7.8, "DD-PBE0": 7.7, "HISS": 5.6, "HSE06, relaxed": 7.8}, "range_in_decades": 2.8, "H's_rate_over_D's": 1.1}, "400 °C": {"prefactor_THz": 100.0, "log10_of_the_rate_per_second": {"r²SCAN": 9.6, "HSE06": 9.1, "DD-PBE0": 9.0, "HISS": 7.4, "HSE06, relaxed": 9.1}, "range_in_decades": 2.2, "H's_rate_over_D's": 1.1}}}, {"hop": "the proton moves to another O", "saddles_on_the_way": 4, "H_moves_Å": [3.2], "film's_change": {"furthest_move": "Zn by 0.97 Å", "move_over_0.5_Å": "1 Zn", "bonds_broken": "1 In–O and 1 Zn–O", "bonds_made": "1 In–O and 1 Zn–O"}, "saddle": {"its_unstable_mode_moves_most": "H", "hydrogen": [{"nearest_O_Å": 1.189, "next_O_Å": 1.29, "between_those_O_Å": 2.46, "nearest_O's_metals": "Ga at 1.89 Å (4 O), Zn at 1.92 Å (4 O), In at 2.61 Å (6 O)", "Bader_charge_e": 0.62}], "atoms_within_3.5_Å_of_the_moving_H_xyz": "H 0.00 0.00 0.00; O 0.71 -0.04 -0.96; O -0.92 0.32 0.85; Zn 0.51 1.86 -1.14; Ga -2.44 -0.28 -0.01; O -1.78 -1.43 -1.34; Ga 2.33 -0.99 -1.16; Zn 0.58 -2.92 0.54; O -1.09 1.66 -2.33; O 1.44 0.73 2.65; In -0.93 -0.47 -2.94; In -0.62 0.54 3.06; O 1.58 -2.67 -1.06; O 1.28 3.11 0.12", "imaginary_wavenumber_cm⁻¹": 959}, "end": {"hydrogen_is": "a hydroxyl", "hydrogen": [{"nearest_O_Å": 0.977, "next_O_Å": 2.07, "between_those_O_Å": 2.95, "nearest_O's_metals": "Ga at 1.88 Å (4 O), In at 2.32 Å (6 O)", "Bader_charge_e": 0.6}]}, "end_over_the_start_eV": {"r²SCAN": 0.2, "HSE06": 0.21, "DD-PBE0": 0.21, "HISS": 0.18, "HSE06, relaxed": 0.2}, "barrier_eV": {"r²SCAN": 0.68, "HSE06": 0.7, "DD-PBE0": 0.71, "HISS": 0.8, "HSE06, relaxed": 0.69}, "barrier's_range_across_methods": {"eV": 0.12, "percent_of_their_mean": 17}, "zero-point_change_eV": -0.13, "rates": {"100 °C": {"prefactor_THz": 3000.0, "log10_of_the_rate_per_second": {"r²SCAN": 6.3, "HSE06": 6.0, "DD-PBE0": 5.9, "HISS": 4.7, "HSE06, relaxed": 6.1}, "range_in_decades": 1.6, "H's_rate_over_D's": 5.0}, "250 °C": {"prefactor_THz": 840.0, "log10_of_the_rate_per_second": {"r²SCAN": 8.4, "HSE06": 8.2, "DD-PBE0": 8.1, "HISS": 7.2, "HSE06, relaxed": 8.2}, "range_in_decades": 1.2, "H's_rate_over_D's": 3.0}, "400 °C": {"prefactor_THz": 450.0, "log10_of_the_rate_per_second": {"r²SCAN": 9.6, "HSE06": 9.4, "DD-PBE0": 9.3, "HISS": 8.7, "HSE06, relaxed": 9.5}, "range_in_decades": 0.9, "H's_rate_over_D's": 2.3}}}], "notes": ["It also shifts to and from a neighbouring place, over less than 0.2 eV and with too low a barrier back to count as a hop."]}, {"charge": "−1", "start": {"hydrogen_is": "H on metal", "hydrogen": [{"nearest_O_Å": 2.439, "its_metals": "In at 1.81 Å (5 O), In at 2.29 Å (5 O), In at 2.42 Å (5 O)", "Bader_charge_e": -0.47}]}, "search": "22 relaxations at neighbouring places, 14 NEBs and 20 saddles", "ionising": "It can give electrons to the conduction band, as it becomes a hydroxyl. In r²SCAN the lowest such way found has its top 0.87 eV over the start. That is only an upper bound, and has no rate, since the band lies well over its true edge at this k-point. That way is lower than any hop that was found at this charge, so in r²SCAN it would probably ionise first.", "hops": [{"hop": "H moves among the metals", "saddles_on_the_way": 1, "H_moves_Å": [3.16], "film's_change": {"furthest_move": "O by 1.82 Å", "move_over_0.5_Å": "2 O", "bonds_broken": "2 In–O, 1 Ga–O and 1 Zn–O", "bonds_made": "1 In–O and 1 Zn–O"}, "saddle": {"its_unstable_mode_moves_most": "H", "hydrogen": [{"nearest_O_Å": 2.269, "its_metals": "In at 1.67 Å (4 O), In at 2.18 Å (5 O)", "Bader_charge_e": -0.33}], "atoms_within_3.5_Å_of_the_moving_H_xyz": "H 0.00 0.00 0.00; In 1.51 0.14 -0.71; In -1.91 -0.78 0.71; O -0.36 -0.43 2.20; O -1.99 0.22 -1.12; In -1.57 2.14 -0.49; O 0.24 2.67 0.35; O -1.16 -2.49 -0.47; O 2.34 -1.31 0.80; O 0.65 0.56 -2.73; Ga 1.16 -1.42 2.25; O -2.25 1.36 1.39; In -1.27 -0.62 -2.84; Zn 0.60 -2.74 -1.72; O 2.15 -1.56 -1.99; Zn -1.12 1.10 3.08", "imaginary_wavenumber_cm⁻¹": 129}, "end": {"hydrogen_is": "H on metal", "hydrogen": [{"nearest_O_Å": 2.384, "its_metals": "Zn at 1.69 Å (3 O), In at 1.87 Å (4 O)", "Bader_charge_e": -0.43}]}, "end_over_the_start_eV": {"r²SCAN": 0.49, "HSE06": 0.49, "DD-PBE0": 0.49, "HISS": 0.5, "HSE06, relaxed": 0.47}, "barrier_eV": {"r²SCAN": 1.0, "HSE06": 0.93, "DD-PBE0": 0.94, "HISS": 0.96, "HSE06, relaxed": 0.94}, "barrier's_range_across_methods": {"eV": 0.06, "percent_of_their_mean": 6}, "zero-point_change_eV": 0.0, "rates": {"100 °C": {"prefactor_THz": 13.0, "log10_of_the_rate_per_second": {"r²SCAN": -0.3, "HSE06": 0.5, "DD-PBE0": 0.4, "HISS": 0.2, "HSE06, relaxed": 0.5}, "range_in_decades": 0.8, "H's_rate_over_D's": 0.9}, "250 °C": {"prefactor_THz": 16.0, "log10_of_the_rate_per_second": {"r²SCAN": 3.6, "HSE06": 4.2, "DD-PBE0": 4.2, "HISS": 4.0, "HSE06, relaxed": 4.2}, "range_in_decades": 0.6, "H's_rate_over_D's": 1.0}, "400 °C": {"prefactor_THz": 18.0, "log10_of_the_rate_per_second": {"r²SCAN": 5.8, "HSE06": 6.2, "DD-PBE0": 6.2, "HISS": 6.1, "HSE06, relaxed": 6.2}, "range_in_decades": 0.5, "H's_rate_over_D's": 1.0}}}, {"hop": "from H on metal to a hydroxyl", "saddles_on_the_way": 1, "H_moves_Å": [2.44], "film's_change": {"furthest_move": "O by 0.66 Å", "move_over_0.5_Å": "1 O and 1 Zn", "bonds_broken": "2 In–O and 1 Zn–O", "bonds_made": "3 In–O and 1 Zn–O"}, "saddle": {"its_unstable_mode_moves_most": "H", "hydrogen": [{"nearest_O_Å": 1.491, "its_metals": "In at 1.76 Å (4 O), In at 2.38 Å (5 O)", "Bader_charge_e": -0.03}], "atoms_within_3.5_Å_of_the_moving_H_xyz": "H 0.00 0.00 0.00; O -1.40 -0.10 -0.51; In 1.74 -0.24 -0.11; In -1.44 1.89 0.16; O 0.86 0.12 -2.33; In -1.83 -1.19 1.24; O -0.12 -0.69 2.51; In -1.01 -1.01 -2.39; O -2.14 0.93 1.93; O -0.97 -2.88 0.15; O -0.36 2.95 -1.44; O -0.14 3.10 1.24; O 2.55 -1.71 1.36; Zn 0.83 -3.07 -1.08; O 2.39 -1.92 -1.41; Zn -0.06 1.72 -2.90", "imaginary_wavenumber_cm⁻¹": 716}, "end": {"hydrogen_is": "a hydroxyl", "hydrogen": [{"nearest_O_Å": 0.984, "next_O_Å": 2.16, "between_those_O_Å": 2.74, "nearest_O's_metals": "In at 2.19 Å (5 O), In at 2.20 Å (6 O), In at 2.38 Å (6 O)", "Bader_charge_e": 0.49}], "trapped_electrons": {"of_the_highest_filled_level": "In with 4 O has 25% (and gains 0.89 e)"}}, "end_over_the_start_eV": {"r²SCAN": 0.39, "HSE06": 0.37, "DD-PBE0": 0.41, "HISS": 0.68, "HSE06, relaxed": 0.34}, "barrier_eV": {"r²SCAN": 1.11, "HSE06": 1.15, "DD-PBE0": 1.17, "HISS": 1.36, "HSE06, relaxed": 1.15}, "barrier's_range_across_methods": {"eV": 0.25, "percent_of_their_mean": 21}, "zero-point_change_eV": -0.07, "rates": {"100 °C": {"prefactor_THz": 530.0, "log10_of_the_rate_per_second": {"HSE06": -0.9, "DD-PBE0": -1.1, "HISS": -3.7, "HSE06, relaxed": -0.9}, "range_in_decades": 2.8, "H's_rate_over_D's": 1.8}, "250 °C": {"prefactor_THz": 330.0, "log10_of_the_rate_per_second": {"HSE06": 3.4, "DD-PBE0": 3.2, "HISS": 1.4, "HSE06, relaxed": 3.4}, "range_in_decades": 2.0, "H's_rate_over_D's": 1.5}, "400 °C": {"prefactor_THz": 270.0, "log10_of_the_rate_per_second": {"HSE06": 5.8, "DD-PBE0": 5.7, "HISS": 4.2, "HSE06, relaxed": 5.8}, "range_in_decades": 1.6, "H's_rate_over_D's": 1.4}}, "notes": ["At the saddle, in r²SCAN, the highest filled level lies over the conduction edge or within 0.3 eV of it, so in a larger cell the band may take its electrons.", "At the end, in r²SCAN and HSE06, the highest filled level lies over the conduction edge or within 0.3 eV of it, so in a larger cell the band may take its electrons."]}]}], "note_on_the_runs": "A run of rough relaxations has up to four, with the time of all and the steps of the longest.", "run_times": ["rough r²SCAN relaxations of a search, in our DFT code, 16 runs (169 atoms): 130 to 538 s each on 8 vCPUs (AMD EPYC, Intel Xeon).", "rough r²SCAN bands, with their saddles and descents, in our DFT code, 75 runs (169 atoms): 108 to 3,420 s each on 8 vCPUs (AMD EPYC, Intel Xeon).", "r²SCAN saddle search and single point, in our DFT code, 6 runs (169 atoms): 195 to 404 s each on 8 vCPUs (AMD EPYC).", "single points in HSE06, DD-PBE0, HISS, with the search for lower states, in our DFT code, 10 runs (169 atoms): 37 to 94 s each on one H200.", "HSE06 saddle search and single point, in our DFT code, 5 runs (169 atoms): 28 to 30 s each on one H200.", "r²SCAN relaxation and single point, in our DFT code, 5 runs (169 atoms): 179 to 420 s each on 8 vCPUs (AMD EPYC).", "HSE06 relaxation and single point, in our DFT code, 5 runs (169 atoms): 21 to 22 s each on one H200.", "the whole cell's rough r²SCAN force constants, by finite differences, in our DFT code, 7 runs (169 atoms): 175 to 190 s each on one H200.", "the whole cell's rough r²SCAN force constants, by finite differences, in our DFT code, 4 runs (169 atoms): 188 to 242 s each on one H100.", "single points in r²SCAN, HSE06, DD-PBE0, HISS, with the search for lower states, in our DFT code, 6 runs (169 atoms): 42 to 55 s each on one H100."]}